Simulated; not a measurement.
{"formula": "GeSi", "space_group": "F-43m", "property": "point defect", "of": {"defect": "In on Ge's site"}, "method": {"name": "HSE06 supercell at one k-point, with the atoms relaxed from where r²SCAN left them after a search in PBEsol, and corrected for its size, with r²SCAN's changes of energy in a larger supercell of 128 atoms", "program": "VASP 6.6.1, with our DFT code for the band gap and the permittivities, our DFT code for the step to the valence-band top, and pydefect 0.10.1 for the correction", "known_error": "Only two deep acceptors' levels were checked, which were 0.06 and 0.13 eV deeper than measured; those tests had no larger supercell and no relaxation in the hybrid. This method failed a later check on impurities of many sorts, though it would have passed without the cases in Ge. It missed 11 of 52 measured levels, and we allowed at most a fifth. With each missed one put at a band edge, it was off by 17% of the gap on average, and a guess of mid-gap by 24%. That leaves out 54 more, which it hadn't settled or hadn't been run for. Of the 33 in hosts other than Ge it missed 2, and was off by 9%, against that guess's 24%. Any check of this hybrid's levels against measurement, here or in the notes, used r²SCAN's step from the supercell's highest filled level to the valence-band top. None was repeated with the hybrid's own step, which is used here. That step is calculated in our DFT code, and is taken to be the same in VASP."}, "notes": ["Charges from +1 to −1 were calculated, in a supercell of 54 atoms whose images lie 11.8 Å apart. There, at one mean-value k-point, away from Γ, VASP relaxed eight defect structures with PBEsol, and then, with r²SCAN, the best at each charge that the defect held. A relaxation stops, often at its first step in the second functional, once it is predicted to gain under 4 meV more in the first or 8 meV in the second, and that gain is counted. One that runs out of steps may have up to 50 meV left. The size correction (after Kumagai and Oba) uses a static permittivity of 13.0.", "Only the nearest neighbours are listed, so longer bonds may be left out."], "caution": "Some of these results are doubtful; see the notes after them.", "values": {"host_band_gap_eV": 1.1, "stable_charges": [0, -1], "further_charges_may_be_stable": true, "transition_levels": [{"charges": "0/-1", "above_valence_band_eV": null, "below_conduction_band_eV": null}]}, "structure": {"cell": {"a": 5.545}, "sites": [["Ge", "4a", 0, 0, 0], ["Si", "4c", 0.25, 0.25, 0.25]], "relaxed_in": "r²SCAN", "starting_structure": "a calculated one from the Materials Project"}, "ground_state": {"method": "r²SCAN", "program": "our DFT code", "energy_above_hull_meV_per_atom": 13, "magnetic_order": "none"}, "notes_on_the_results": {"notes": ["VASP then relaxed the perfect cell and three of the defect's structures in HSE06, on the same lattice. The perfect cell's atoms hardly moved. The valence-band top is the perfect cell's highest level, moved by HSE06's own step from its k-point to the true top, and the gap of 1.1 eV is HSE06's by our DFT code. The step from the perfect cell's highest filled level to the valence-band top is 0.26 eV, by two HSE06 runs in our DFT code on r²SCAN's structures: the perfect supercell at its one k-point, and the crystal's own cell on a k-mesh. Having only one k-point shifts that level, usually downwards through the exact exchange, and counting the step from it cancels that error.", "A carrier is widely spread in the hybrid. In so small a cell its exchange with itself and the size correction then make its level too deep, so that isn't settled. In our tests such acceptors came out 0.15 to 0.35 eV deeper than measured.", "A charge of +1 isn't counted, since its last carriers are probably the band's own, which only so small a cell holds near the defect.", "With r²SCAN, VASP also relaxed the states that are stable or nearly so in a larger supercell, of 128 atoms whose images lie 15.7 Å apart, and corrected them likewise. That changed their energies by 0.00 eV at +1, −0.01 eV at 0 and −0.07 eV at −1. HSE06 wasn't run in that cell, and its energies at those charges are given the same changes.", "As the Fermi level rises through the gap, the defect's charge seems to go from +1 to 0, then −1. (+1/0) isn't settled, and came out 0.02 eV above the valence-band top and 1.07 eV below the conduction-band bottom. (0/−1) isn't settled, and came out 0.21 eV above the valence-band top and 0.89 eV below the conduction-band bottom.", "Counting from the valence-band top, the study from r²SCAN's energies, in the same gap, has (0/−1) at 0.14 eV.", "At a charge of −1, it has 4 Si at 2.49 Å, where Ge had 4 Si at 2.40 Å. At a charge of 0, with one unpaired electron and 53% of the atoms' spin on one In, three Si and two Ge, it has 4 Si at 2.49 to 2.55 Å, where Ge had 4 Si at 2.40 Å. At a charge of +1, it has 4 Si at 2.48 to 2.59 Å, where Ge had 4 Si at 2.40 Å.", "The defect's own relaxation in HSE06 gained 0.01 eV at +1, 0.01 eV at 0 and 0.00 eV at −1. At a charge of +1 and 0 a carrier has a wide orbital, which in so small a cell gains up to 0.11 eV too much by exchange with itself, so it may be bound that much less.", "The following capture's numbers are only for information, and aren't settled, since its level isn't. At a charge of 0 the defect can capture an electron from the conduction-band bottom, which frees 0.89 eV. The atoms then move, by 1.0 amu^½ Å in mass-weighted distance, and give 0.11 eV to phonons, so the emission peaks at 0.78 eV. By the forces that set off that motion, the phonons' mean energy is 43 meV, and so the Huang–Rhys factor is 2.6. That makes the band 0.16 eV wide at half its height in the cold, and 0.20 eV at 300 K. The two states' parabolas cross 1.4 eV up, which is the classical barrier to capture without light. Any error in HSE06's gap passes into these energies.", "Another form of this crystal is 5 meV per atom lower, so this one may be unstable to a distortion that this supercell can't hold.", "The functionals r²SCAN, HSE06 and DD-RSH-CAM agree that this defect can turn negative (an acceptor level), and that it is stable at a charge of 0 and −1. A level counts here however deep it is, and needn't dope the crystal. Further charges may be stable in HSE06 and DD-RSH-CAM. No level has a value in two of them. These results aren't independent: each hybrid starts from r²SCAN's structures and spins and tries no other charge, and r²SCAN takes HSE06's band edges.", "The remaining notes are on the crystal's structure and ground state.", "At its size, the gap in r²SCAN is typically 20 to 40% too narrow, by our tests, and can be under half the real one."]}, "run_times": {"this_property": ["Our DFT code, r²SCAN single point (2 atoms, 6×6×6 k-mesh): 2 s on 4 vCPUs (AMD EPYC 9R05).", "Our DFT code, HSE06 single point with band energies (2 atoms, 7×7×7 k-mesh, bands at 3 k-points): 6 s on 16 vCPUs (AMD EPYC).", "Our DFT code, r²SCAN single point with band energies (2 atoms, 432 k-points, bands at 4 k-points): 3 s on 4 vCPUs (Intel Xeon 6975P-C).", "Our DFT code, r²SCAN DFPT Γ-point phonons, permittivity and Born charges with their ground state (2 atoms, 7×7×7 k-mesh, 10×10×10 k-mesh for the density and further k-points of its own for the field's response): 12 s on 4 vCPUs (Intel Xeon 6975P-C).", "pydefect, finite-size charge corrections, 15 runs: 1 to 5 s each on 4 vCPUs (AMD EPYC), summing to 32 s.", "Our DFT code, HSE06 single point of the perfect supercell for the step to the valence-band top (54 atoms, 1 k-point): 18 s on 16 vCPUs (Intel Xeon).", "Our DFT code, HSE06 single point with band edges for the step to the valence-band top (2 atoms, 576 k-points): 9 s on 16 vCPUs (Intel Xeon).", "Its runs, timed or not, include those on the perfect crystal, and the semilocal search for the defect's structures."]}}